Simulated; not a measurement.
{"material": "amorphous Si₅₂B₄₈ oxynitride with 6% N", "family": "silicate glasses and oxynitrides", "design": {"base": "Si", "second": "B", "second_percent": 48, "third": null, "third_percent": 0, "fourth": null, "fourth_percent": 0, "nitrogen": 6}, "nominal_atomic_percent": {"B": 17.72, "N": 3.78, "O": 59.3, "Si": 19.2}, "method": "The learned potential PET-MAD-S 1.6 cooled 6 melts of about 101 atoms (starting temperature 4200 to 4500 K) at 120 K/ps, with its pressure corrected to DFT's, to 45% of their starting temperature, and then to 300 K in a few ps. r²SCAN+rVV10 then relaxed each glass's atoms and volume at 0 K. Springs kept the hot anions from pairing. So fast a quench leaves more disorder than a real glass has, and the composition may really crystallise or unmix. VASP then calculated the cells in r²SCAN+rVV10 at one k-point, without spin. A cell counts as relaxed if no force is over 0.15 eV/Å. A learned potential proposes how the ions follow a strain or a field, and directions in which it slides are pinned. That can leave one cell's modulus a fifth too high. The moduli are Voigt's averages, an upper bound. Neighbours are counted within 1.32 times the cation's usual distance to its three nearest anions, and their means are over the cations. The mean bond length averages each kind of bond's median. The formation energy is from the elements' crystals and molecules, whose runs had their own cutoff and k-meshes, with no correction. The electrons' responses are plain r²SCAN's. The spectrum is of independent electrons on a finer mesh, with the empty bands raised by HSE06's shift. Tauc's line is fitted where α is 30,000 to 200,000 per cm, and no gap is given where it ends well below the cells' lowest transitions. The index is at 633 nm, from ε∞ in a finite field, with that spectrum's dispersion.", "check_against_measurements": {"summary": "Against measurements on dense films and bulk glasses of oxides and oxynitrides, this method's mean error, and its root-mean-square error in a change, were: density 1% low and 5% (45 cases); Young's modulus 18% low and 21% (29 cases); index 1% high and 3% (34 cases); dielectric constant κ 3% low and 37% (76 cases); Tauc gap 13% low and 23% (31 cases, and 1 with no value). Over amorphous materials of all sorts, they were 1% high and 2% for 50 bond lengths, and 1% high and 13% for 53 coordination numbers. No formation energy or thermal conductivity was compared.", "properties": {"density": {"bar": "met", "least_change_taken_as_resolved": "12%"}, "Young's modulus": {"bar": "missed, with an error in a change of 21% (23% among films), against a bar of 11% and 64% for predicting no change", "least_change_taken_as_resolved": "26%"}, "refractive index": {"bar": "missed, with an error in a change of 4.1% among films, against a bar of 3.5% and 19% for predicting no change", "least_change_taken_as_resolved": "7%"}, "dielectric constant κ": {"bar": "missed, with an error in a change of 37% (45% among films), against a bar of 15% and 90% for predicting no change", "least_change_taken_as_resolved": "57%"}, "Tauc gap": {"bar": "missed, with an error in a change of 23%, against a bar of 9% and 39% for predicting no change", "least_change_taken_as_resolved": "26%"}, "mean bond length": {"bar": "missed, with an error in a change of 2.7% among films, against a bar of 2% and 22% for predicting no change", "least_change_taken_as_resolved": "4%"}, "mean coordination number": {"bar": "missed, with an error in a change of 13% (15% among films), against a bar of 10% and 69% for predicting no change", "least_change_taken_as_resolved": "17%"}}}, "caution": "Some of these results are doubtful; see the notes after them.", "density_g_per_cm3": {"mean": 2.118, "standard_error": 0.028, "cells": 6}, "youngs_modulus_gpa": {"mean": 46.68, "standard_error": 4.326, "cells": 6}, "refractive_index": {"mean": 1.499, "standard_error": 0.004, "cells": 4}, "static_dielectric_constant": {"mean": 3.798, "standard_error": 0.043, "cells": 4}, "tauc_gap_ev": {"mean": 6.71, "standard_error": 0.131, "cells": 4}, "mean_coordination": {"mean": 3.489, "standard_error": 0.011, "cells": 6}, "mean_bond_length_angstrom": {"mean": 1.524, "standard_error": 0.001, "cells": 6}, "formation_energy_ev_per_atom": {"mean": -2.646, "standard_error": 0.014, "cells": 6}, "reuss_lower_bound_on_youngs_modulus_gpa": 39.193, "neighbours": {"B": {"N": {"number": 0.327, "median_distance_angstrom": 1.447}, "O": {"number": 2.607, "median_distance_angstrom": 1.368}}, "N": {"B": {"number": 1.522, "median_distance_angstrom": 1.447}, "Si": {"number": 1.217, "median_distance_angstrom": 1.716}}, "O": {"B": {"number": 0.779, "median_distance_angstrom": 1.368}, "Si": {"number": 1.218, "median_distance_angstrom": 1.618}}, "Si": {"N": {"number": 0.241, "median_distance_angstrom": 1.716}, "O": {"number": 3.759, "median_distance_angstrom": 1.618}}}, "spectrum": {"note": "Near and below the gap it includes the defect states that so fast a quench leaves.", "photon_energy_ev": [5.7, 6.2, 6.7, 7.2, 7.7, 8.2, 8.7, 9.2, 9.7], "epsilon_2": [0.0, 0.001, 0.008, 0.085, 0.213, 0.321, 0.586, 0.851, 1.235]}, "notes_on_the_results": {"known_limit": "Over the 6 cells of amorphous Si₅₂B₄₈ oxynitride with 6% N, 7 of the 107 B atoms have only two neighbours. The learned potential's fast quench often leaves such atoms, so boron's coordination here, and the properties that depend on it, needn't be a real glass's.", "remarks": ["HSE06's highest filled and lowest empty levels at Γ, which may be a defect's, lie 6.10, 6.28, 6.54, 6.34 eV apart in the cells. It puts the six levels on each side of the gap 1.03 eV further apart, on average, than r²SCAN does.", "Tauc's line is fitted to the cells' mean r²SCAN spectrum of independent electrons, raised by that much, where α is 30,000 to 200,000 cm⁻¹. α first reaches 10,000 cm⁻¹ at 7.10 eV and 100,000 cm⁻¹ at 8.50 eV.", "The cells' own indices are 1.504, 1.506, 1.488, 1.500, and those cells' mean density is 2.136 g/cm³."]}, "run_times": ["melt and quench on the learned potential PET-MAD-S 1.6 (with VASP's single points, to correct its pressure), 6 runs (98 to 103 atoms): 4,568 to 5,568 s each on 4 vCPUs (AMD EPYC).", "r²SCAN+rVV10 relaxation in VASP, 6 runs (98 to 103 atoms): 190 to 791 s each on 16 vCPUs (AMD EPYC, Intel Xeon).", "r²SCAN response to a field in VASP, 4 runs (100 to 103 atoms): 730 to 1,499 s each on 16 vCPUs (AMD EPYC, Intel Xeon).", "r²SCAN+rVV10 force constants in VASP, 4 runs (100 to 103 atoms): 263 to 546 s each on 16 vCPUs (AMD EPYC, Intel Xeon).", "r²SCAN+rVV10 elastic constants in VASP, 6 runs (98 to 103 atoms): 450 to 1,383 s each on 16 vCPUs (AMD EPYC, Intel Xeon).", "HSE06 levels in VASP, 4 runs (100 to 103 atoms): 90 to 165 s each on 16 vCPUs (Intel Xeon).", "r²SCAN optical spectrum in VASP, 4 runs (100 to 103 atoms): 399 to 510 s each on 16 vCPUs (AMD EPYC, Intel Xeon).", "r²SCAN response to a field in VASP (again, by damped steps, as the Born charges had missed their sum rule), 3 runs (100 to 103 atoms): 1,089 to 1,870 s each on 16 vCPUs (AMD EPYC, Intel Xeon)."]}